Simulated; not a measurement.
{"material": "amorphous Al₂SiO₅", "defect": "interstitial Li", "method": "These results are calculated by density functional theory, in the hybrid HSE06 unless a key names another functional. The film is modelled by 6 periodic cells, with no surface, which were chosen from 8 for a low energy, a wide gap and few dangling bonds. First the learned potential PET-MAD-S 1.6 quenched them from the melt at about 70 K/ps, with springs to keep hot anions from pairing. r²SCAN then aged each by keeping whichever of over 100 local disturbances lowered it, and r²SCAN+rVV10 relaxed it to zero stress. Plain r²SCAN then relaxed its atoms once more. Each site is a random hollow of a cell. The film only relaxes about the defect, and isn't melted or annealed with it, so an impurity that was there during growth may be bonded otherwise. The search can move the defect by a bond or more, and to another place at each charge. Our plane-wave PAW DFT code relaxed each charge at fixed volume and spin, first in r²SCAN (500 eV) from distorted starts and from the neighbouring charges' structures, and then in HSE06 (450 eV) from the best of those, at the k-point (¼, ¼, ¼), with Γ too for the band edges. Spin–orbit coupling and zero-point motion are left out. Charged cells have Kumagai and Oba's correction, and vertical levels that of Gake et al., both in our own code, with the film's dielectric constants from perturbation theory in r²SCAN, at Γ in one to three of its cells.", "known_error": "In our tests, mostly on vacancies, H and main-group guests in oxides and nitrides, a site's thermodynamic level in HSE06 moved by 0.05 eV in VASP at the same structures (root mean square), by 0.2 in a cell four times as large, and by 0.2 with 60% more starts, which moved a mean of six sites by 0.1. Most hardly moved, and a few by 1 eV or more. Those starts moved HSE06's vertical levels by 0.4 eV, and formation energies in both HSE06 and r²SCAN by 0.2, apart from two sites in Si₃N₄. Where we compared them, HSE06's gaps of such cells lay from about 1.5 eV under measured ones (SiO₂ and AlN) to about 1 over (Nb₂O₅), so whether a level near an edge is in a real film's gap isn't settled.", "check_against_measurements": "In HSE06, eleven vertical levels in amorphous oxides were 0.9 eV from measured absorption, photoemission and detrapping energies (root mean square), which misses our bar of 0.6, though an absorption also has the attraction that these leave out. The error in a change was 1.2 eV, against 2.1 for predicting none. HSE06's thermodynamic levels in two silicate glasses failed against redox potentials in melts: under 80% of pairs were in order, and changes were worse than predicting none. A melt compensates each charge and these cells don't, and the errors follow the defect's charge, by about 1 eV for each unit.", "warnings": ["Some of these results are doubtful; see the notes after them."], "definitions": "A level is the Fermi level at which two relaxed charges are equal in energy, whatever barrier lies between them. A vertical level keeps the atoms of its first charge, and has no attraction between electron and hole. Each method's edges are its own highest filled and lowest empty levels of the same cell with nothing added. They can be tail states, and they and the film's own traps can lie on the miscoordinated atoms that a fast quench leaves. U is the level at which a charge gains an electron less that at which it loses one. It is given only at sites where every carrier is on or beside the defect, and the spin on the Li changes in both steps with no bond between anions made or broken, so its mean needn't be the difference of the mean levels. A carrier counts as spread if under about half of it lies in a sphere of 15 atoms' volume. So small a cell can't hold a shallow, hydrogen-like state. A state with no unpaired electron is spin-restricted. Each method has its own state of each charge, which is the lowest that it found, except that one with a spread carrier has to be 0.7 eV lower to count, and one with a carrier trapped elsewhere 0.5 eV. Charges that weren't tried can be lower, as the film itself can trap further carriers. A bond is any contact within 0.45 Å of the covalent radii's sum that no third atom bridges at over 80°. Formation energies have the Fermi level at the method's own valence edge, and exchange atoms with bcc Li. They leave out what the glass itself gained, where undoing the defect shows a gain. If the Li held all the change, its formal valence would be the charge. An atom's spin or share is that in its Voronoi cell.", "charges_tried": ["+1", "0"], "site": "1 of 6", "place_angstrom": [2.42, 10.6, 0.31], "the_host_cells_atoms_by_number_of_bonds_in_r2scan": {"Al": {"4": 12, "5": 13, "6": 3}, "O": {"2": 24, "3": 45, "4": 1}, "Si": {"4": 14}}, "structure_before_relaxing_made_from_the_r2scan_host": {"lattice_angstrom": [[10.888, -0.079, 0.118], [-0.082, 11.377, -0.015], [0.118, -0.008, 10.495]], "positions_angstrom": {"Al1": [5.5, 3.49, 6.56], "Al2": [3.25, 6.73, 4.83], "Al3": [6.66, 0.63, 7.4], "Al4": [4.6, 1.28, 4.13], "Al5": [5.58, 9.27, 8.54], "Al6": [2.95, 8.2, 7.09], "Al7": [7.07, 10.8, 4.66], "Al8": [3.41, 3.93, 8.96], "Al9": [7.32, 7.3, 9.79], "Al10": [5.55, 6.61, 2.05], "Al11": [2.22, 10.09, 4.27], "Al12": [3.29, 8.35, 0.02], "Al13": [9.61, 1.82, 4.29], "Al14": [3.8, 2.05, 1.01], "Al15": [4.62, 9.95, 5.51], "Al16": [9.02, 7.96, 2.28], "Al17": [9.33, 3.24, 0.22], "Al18": [4.74, 3.98, 3.48], "Al19": [0.73, 3.46, 8.5], "Al20": [0.29, 7.69, 0.63], "Al21": [0.45, 5.85, 3.08], "Al22": [9.62, 0.6, 8.81], "Al23": [5.57, 4.76, 10.39], "Al24": [9.42, -0.14, 6.18], "Al25": [1.47, 1.46, 10.24], "Al26": [2.8, 3.67, 5.83], "Al27": [2.96, 6.21, 1.85], "Al28": [4.69, -0.07, 9.98], "O29": [5.91, 11.35, 5.91], "O30": [1.87, 6.25, 0.49], "O31": [9.1, 10.78, 9.96], "O32": [1.72, 8.86, 0.59], "O33": [4.51, 9.3, 7.14], "O34": [0.99, 4.33, 2.47], "O35": [4.35, 5.15, 2.04], "O36": [3.22, 8.73, 5.03], "O37": [10.42, 9.11, 1.55], "O38": [6.43, 4.31, 2.99], "O39": [10.54, 5.6, 7.31], "O40": [1.7, 6.98, 6.1], "O41": [3.65, 11.17, 4.59], "O42": [5.31, 0.79, 0.88], "O43": [8.51, 4.02, 7.63], "O44": [0.67, 11.32, 0.34], "O45": [1.83, 0.62, 6.98], "O46": [5.75, 11.18, 8.64], "O47": [1.2, 3.31, 6.74], "O48": [8.55, 3.14, 4.03], "O49": [3.86, 3.46, 7.25], "O50": [7.46, 1.96, 1.91], "O51": [10.23, 4.3, 9.44], "O52": [8.65, 0.37, 4.58], "O53": [5.95, 7.41, 8.39], "O54": [0.13, 1.73, 8.78], "O55": [10.65, 5.82, 4.75], "O56": [7.1, 9.13, 9.48], "O57": [8.29, 8.26, 0.65], "O58": [6.04, 5.1, 6.8], "O59": [0.31, 7.16, 9.46], "O60": [4.07, 7.54, 1.37], "O61": [4.59, 5.35, 8.96], "O62": [3.29, 0.87, 10.16], "O63": [10.76, 2.5, 0.82], "O64": [1.71, 10.34, 2.67], "O65": [2.11, 6.65, 3.3], "O66": [5.18, 2.76, 5.01], "O67": [10.33, 6.69, 2.04], "O68": [6.23, 6.29, 0.43], "O69": [0.82, 10.29, 5.3], "O70": [8.49, 6.39, 8.93], "O71": [5.0, 6.9, 3.96], "O72": [6.0, 9.29, 4.45], "O73": [4.32, 2.37, 2.73], "O74": [2.09, 2.12, 1.46], "O75": [2.94, 7.51, 8.95], "O76": [10.37, 10.71, 7.55], "O77": [4.47, 9.56, 9.96], "O78": [8.22, 9.8, 5.94], "O79": [1.95, 5.09, 8.53], "O80": [2.09, 2.92, 9.43], "O81": [8.64, 4.15, 1.52], "O82": [7.24, 10.61, 1.37], "O83": [10.53, 1.4, 5.81], "O84": [4.4, 3.42, 10.45], "O85": [9.08, 8.65, 3.85], "O86": [10.01, 7.87, 6.25], "O87": [4.07, 6.78, 6.61], "O88": [3.51, 4.82, 4.71], "O89": [7.44, 7.35, 5.41], "O90": [6.46, 2.4, 7.64], "O91": [2.37, 2.19, 4.96], "O92": [6.1, 0.36, 3.41], "O93": [8.39, 0.65, 7.43], "O94": [6.95, 4.0, 9.73], "O95": [1.82, 9.41, 7.62], "O96": [7.05, 7.41, 2.75], "O97": [10.97, 1.81, 3.29], "O98": [8.54, 2.11, 9.55], "Si99": [5.19, 6.17, 7.63], "Si100": [6.59, 0.62, 1.87], "Si101": [9.37, 5.23, 8.34], "Si102": [0.11, 6.65, 5.99], "Si103": [1.21, 1.78, 6.04], "Si104": [7.61, 3.11, 8.62], "Si105": [8.76, 8.36, 5.39], "Si106": [0.76, 2.8, 2.06], "Si107": [6.39, 7.7, 4.22], "Si108": [1.0, 10.53, 6.9], "Si109": [7.76, 3.45, 2.67], "Si110": [1.74, 6.44, 9.34], "Si111": [7.97, 9.81, 0.13], "Si112": [0.88, 10.13, 1.33], "Li113": [2.42, 10.6, 0.31]}}, "gap_in_hse06_ev": 5.77, "gap_in_r2scan_ev": 4.63, "levels": [{"charges": "+1/0", "above_valence_edge_in_hse06_ev": 5.63, "below_conduction_edge_in_hse06_ev": 0.14, "above_valence_edge_in_r2scan_ev": 4.75, "notes_on_hse06": ["Here a carrier lies mainly on the film's atoms beyond the defect's first neighbours at charge 0, in a trap that the film has anyway or that the defect made."]}], "states_in_hse06": [{"charge": "+1", "unpaired_electrons": 0, "lowest_of_the_charges_tried_at_fermi_levels": "below 5.63 eV", "formation_energy_in_r2scan_ev": -4.67, "correction_included_in_hse06_ev": 0.33, "bonds_of_the_added_Li": "O at 1.97, O at 2.08, O at 2.17, O at 2.23 Å", "unpaired_electrons_tried_in_either_method": [0], "starts": {"HSE06": 1, "r²SCAN": 7}, "largest_force_ev_per_angstrom": 0.016, "relaxed_positions_of_atoms_that_moved_over_0.15_angstrom": {"O95": [1.67, 9.32, 7.57], "Li113": [-0.34, 8.72, -2.31]}}, {"charge": "0", "unpaired_electrons": 1, "carriers": "some trapped elsewhere in the film", "lowest_of_the_charges_tried_at_fermi_levels": "above 5.63 eV", "formation_energy_in_r2scan_ev": 0.08, "bonds_of_the_added_Li": "O at 1.86, O at 2.00, O at 2.04 Å", "atoms_with_most_spin": [{"atom": "Al20", "spin": 0.37, "from_the_added_atom_angstrom": 2.7, "bonds": "O at 1.78, O at 1.82, O at 1.82, O at 2.02 Å"}, {"atom": "Al27", "spin": 0.16, "from_the_added_atom_angstrom": 4.8, "bonds": "O at 1.76, O at 1.79, O at 1.80, O at 1.86 Å"}], "other_minima": [{"uncorrected_energy_over_this_in_hse06_ev": 0.22, "unpaired_electrons": 1, "carriers": "some spread over the cell"}], "unpaired_electrons_tried_in_either_method": [1], "starts": {"HSE06": 3, "r²SCAN": 22}, "largest_force_ev_per_angstrom": 0.039, "relaxed_positions_of_atoms_that_moved_over_0.15_angstrom": {"Al20": [0.4, 7.56, 0.95], "Al27": [2.82, 6.13, 1.81], "O30": [2.44, 5.61, 0.18], "O32": [1.7, 8.98, 0.34], "O39": [10.51, 5.76, 7.39], "O55": [10.7, 5.69, 4.83], "O59": [0.49, 7.03, 9.74], "O64": [1.84, 10.27, 2.59], "O67": [10.14, 6.64, 2.21], "O79": [1.93, 5.06, 8.32], "O85": [8.92, 8.78, 3.8], "O86": [10.05, 7.9, 6.1], "Si110": [1.88, 6.27, 9.37], "Li113": [0.62, 8.92, -1.39]}}], "notes_on_the_results": {"warnings": ["HSE06 often shares a hole between two O in silica, as at five of our six sites of Al there, where spin resonance finds it on one."]}}